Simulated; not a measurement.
{"formula": "Fe2Pd6Sb", "space_group": "Fmmm", "property": "relaxed structure and formation energy", "method": {"name": "r²SCAN", "program": "dft", "known_error": "On magnetic metals in our tests, it missed measured formation enthalpies by 0.08 eV per atom and volumes by 2% on average. Its competing phases and elements may have used any of our builds. Put on one zero, their energies agreed within 0.13 meV per atom in nine of ten, but about one magnetic run in fifty ended in another state."}, "notes": ["A learned potential took the relaxation's first steps, and DFT finished it. No distortion of lower symmetry was looked for, except any that an order of spins or orbitals brings, so the crystal may be unstable against one.", "The values with spin–orbit coupling rest on a further run, with no atom moved and the spins started along c. All the others leave it out.", "The hull is built from a list of measured and predicted phases of these elements, in the same method. Most of those were relaxed by a learned potential and then loosely by DFT, which in a few left the potential's cell as it was.", "In our tests the cohesive energies of 22 transition metals missed by 0.4 eV per atom on average, and a compound carries its elements' errors in proportion.", "The states at the Fermi level are averaged over about 0.1 eV.", "A label such as Pd1 counts that element's sites, in the structure's order.", "Our list of phases has no other structure of this formula, so none was compared.", "r²SCAN puts the magnetic metals Cr, Fe and Co too low in energy beside many of their compounds, so one that has been made can seem unstable, most of all where that element is among its competing phases. In our tests, the formation energies of CoSb, Co₂P, Zr₂Co, HfCo₂, FeGe, FeSi and Cr₃Si lay about 0.1 to 0.2 eV per atom above measured ones, but those of Pt's alloys with Cr or Fe (CrPt₃, FePt, FePt₃ and Fe₃Pt) lay about as far below.", "r²SCAN can give a metal moments that are too large, or that the real one lacks, and can choose the wrong order."], "caution": "Some of these results are doubtful; see the notes after them.", "structure": {"cell": {"a": 4.493, "b": 8.994, "c": 13.531}, "sites": [["Fe", "8i", 0, 0, 0.331], ["Pd", "8h", 0, 0.3422, 0], ["Pd", "16m", 0, 0.1554, 0.1717], ["Sb", "4a", 0, 0, 0]], "relaxed_in": "r²SCAN", "before_relaxation": {"source": "a calculated one from the Alexandria database", "space_group": "Fmmm", "cell": {"a": 4.038, "b": 11.31, "c": 12.093}, "sites": [["Fe", "8i", 0, 0, 0.3199], ["Pd", "8h", 0, 0.3414, 0], ["Pd", "16m", 0, 0.1606, 0.1684], ["Sb", "4a", 0, 0, 0]]}}, "values": {"formation_energy_eV_per_atom": -0.227, "energy_above_hull_meV_per_atom": 47, "cohesive_energy_eV_per_atom": 4.28, "band_gap_eV": 0.0, "states_at_fermi_level_per_eV_per_atom": 0.39, "unenhanced_sommerfeld_coefficient_mJ_per_K2_per_mol_of_atoms": 0.92, "density_g_per_cm3": 10.59, "volume_Å3_per_atom": 15.19, "magnetic_order": "antiferromagnetic", "kind_of_order_is_decided_in_this_method": true, "net_moment_μB_per_formula_unit": 0.0, "formation_energy_with_spin_orbit_eV_per_atom": -0.221, "band_gap_with_spin_orbit_eV": 0.0, "states_at_fermi_level_with_spin_orbit_per_eV_per_atom": 0.39, "dimensions_of_bonding": 3, "is_polar": false, "nearest_neighbours_Å": {"Fe–Pd": 2.57, "Pd–Sb": 2.66}, "neighbours": {"Fe": "10 Pd (8 at 2.57 to 2.69 and 2 at 3.10 Å)", "Pd1": "3 Sb (2 at 2.66 and 1 at 3.08 Å), 2 Fe at 2.69 Å and 9 Pd (5 at 2.79 to 2.87 and 4 at 3.23 Å)", "Pd2": "4 Fe (1 at 2.57, 2 at 2.65 and 1 at 3.10 Å), 1 Sb at 2.71 Å and 9 Pd at 2.72 to 3.23 Å", "Sb": "10 Pd (4 at 2.66, 4 at 2.71 and 2 at 3.08 Å)"}, "shortest_distances_of_other_pairs_Å": {"Fe–Fe": 3.14, "Fe–Sb": 3.21}, "lowest_mixture_of_other_formulas": [{"formula": "FePd2", "space_group": "I4/mmm", "share_of_atoms": 0.533, "formation_energy_eV_per_atom": -0.161, "structure_is_from": "Alexandria"}, {"formula": "Pd8Sb3", "space_group": "R-3c", "share_of_atoms": 0.407, "formation_energy_eV_per_atom": -0.45, "structure_is_from": "the Materials Project"}, {"formula": "Fe3Pd", "space_group": "P4/nmm", "share_of_atoms": 0.059, "formation_energy_eV_per_atom": -0.07, "structure_is_from": "our own calculations"}], "energy_above_that_mixture_meV_per_atom": 47}, "notes_on_the_results": {"notes": ["The crystal's relaxation moved far from the starting structure.", "The formation energy is relative to ferromagnetic bcc Fe, fcc Pd (ferromagnetic in r²SCAN, unlike the real metal; the moments lower that metal by about 10 meV per Pd atom) and rhombohedral Sb."]}, "run_times": {"relaxation_and_ground_state": ["The learned potential PET-OMat, first guess at the structure, which DFT may not use (9 atoms): 7 s on 4 vCPUs (Intel Xeon).", "r²SCAN single point, 11 runs (9 atoms): from 8 s (81 k-points, spin-polarised) to 36 s (324 k-points, spin-polarised, light settings) on 4 vCPUs (AMD EPYC), summing to 3.4 min.", "r²SCAN single point, 20 runs (spin-polarised): from 6 s (18 atoms, 120 k-points, light settings) to 43 s (18 atoms, 180 k-points, light settings) on 16 vCPUs, summing to 6.3 min.", "r²SCAN relaxation, 9 runs (spin-polarised): from 15 s (9 atoms, 375 k-points, 6 steps) to 1.9 min (18 atoms, 160 k-points, 6 steps) on 16 vCPUs, summing to 5.3 min.", "r²SCAN single point with band energies (18 atoms, 324 k-points, bands at 147 k-points, spin-polarised): 67 s on 16 vCPUs (Intel Xeon).", "r²SCAN single point with density of states (18 atoms, 96 k-points, 768-point k-mesh for the density of states, spin-polarised): 31 s on 16 vCPUs (AMD EPYC).", "r²SCAN+SOC single point with density of states (18 atoms, 96 k-points, 768-point k-mesh for the density of states): 1.7 min on 16 vCPUs (AMD EPYC).", "Together these used 4.2 vCPU-hours."]}}